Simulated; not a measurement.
{"guest": "O", "face": "Ir(211)", "about": "O on the face and between the atoms under it. That bears on whether it gathers at the face of a growing film of Ir, or is buried in it. The face was cut from the crystal with a = 3.86 Å. It has (111) terraces three atoms wide, between (100) steps.", "coverage": "7 O atoms in the cell, or 9.6 on each nm². One goes under the face while the others stay on their sites.", "method": "Plane-wave PAW DFT in VASP 6.6.1, with its usual datasets at 450 eV. rev-vdW-DF2 made the structures, from the proposals of the learned potential PET-MAD. RPBE, BEEF-vdW and r²SCAN+rVV10 are single points on those, with all lengths scaled to each one's own lattice. The face is an ideal one, in a small cell with no other defect, and energies are electronic unless they say otherwise. The slab is Ir56, 10.1 Å thick with its lowest 16 atoms held, in a cell of 0.73 nm² by 23.7 Å. Its k-mesh is 3×3 for structures and 4×4 shifted for energies, which are extrapolated from a Gaussian smearing of 0.2 eV, and have a dipole correction. The slab's runs have no spin, and each state was tested for a magnet from one start in rev-vdW-DF2. Against rev-vdW-DF2's, lengths are +0.7% in RPBE, +0.6% in BEEF-vdW, -0.4% in r²SCAN+rVV10. A depth is measured from the surface that a ball of radius 4 Å traces as it rolls over the film's nuclei. An atom is on the face where that is negative, shallow down to 2.15 Å, and deep from there to 4.3 Å.", "search": "PET-MAD relaxed 64 layers on the lone atom's sites, and DFT 3 of them. The layer is the lowest whose atoms all stay apart and on the face. The atom that goes under is PET-MAD's most weakly bound, among those whose removal moves no other by over 0.9 Å, if there are any. PET-MAD relaxed 480 starts of that atom, on the face and under it, and found 116 minima that leave the other atoms on their sites. DFT relaxed the lowest few of each zone, and also started in up to three shallow holes where PET-MAD has no minimum. A zone's state is the lowest that ended there. Any structure in which whole planes of the film had slid was set aside, even if lower, since these values are for the unfaulted film. PET-MAD then tried 96 bands between near minima, and 48 pushes of the atom. A top is the highest saddle that DFT converged on the lowest route that was found between two states, and was followed down on both sides. A route may begin at any site on the face whose depth is less than −0.8 Å, since moves along the face are taken to be easier. A lower state or route may exist, and a hop this near the face needn't have the bulk's barrier. Last, as a test, each buried state with a film atom over 0.6 Å off its clean site was shaken at random, by about 0.08 Å an atom, and relaxed again. One such shake can miss an unstable state.", "known_errors": ["Our check against measurements, mostly quoted ones, had only lone atoms in pure metals, with no halogen and only two on a lattice site. It added the interstitials' zero-point energies. For the deepest H's energy against the enthalpy of solution in the bulk, in 14 cases (H), rev-vdW-DF2 was off by a mean 0.11 eV (24% of their mean size), and by 21% in the changes between them, which met our mark. The first figure is 42% in RPBE, 52% in BEEF-vdW and 23% in r²SCAN+rVV10. For the face's state against the deepest, beside the enthalpy of segregation, in 15 cases (C, S, Si and H), rev-vdW-DF2 was off by a mean 0.29 eV (23% of their mean size), and by 56% in the changes between them, which missed our mark. The first figure is 25% in RPBE, 25% in BEEF-vdW and 30% in r²SCAN+rVV10. Those on a lattice site were off by 0.70 eV (50%) and 0.75 eV (79%), against measurements that we had marked beforehand as weak.", "For the barriers against measured ones, most of which are of diffusion in the bulk and were set beside the inner hop's, in 15 cases (C, H, N and O), rev-vdW-DF2 was off by a mean 0.24 eV (18% of their mean size), and by 34% in the changes between them, which missed our mark. The first figure is 17% in RPBE, 19% in BEEF-vdW and 19% in r²SCAN+rVV10.", "In random samples, the differences between a case's states and tops moved by a mean 0.01 eV (1% of their mean size) and at most 0.10 eV, in 174 cases, with two more k-points each way in rev-vdW-DF2. Lone atoms' formation energies then moved by a mean 0.01 eV (1% of their mean size) and at most 0.14 eV, in 171 cases. The Bader charges' grid wasn't tested.", "Our DFT code, a second code with its own datasets, differed on the energies between states and tops by a mean 0.02 eV (1% of their mean size) and at most 0.14 eV, in 122 cases, and in r²SCAN+rVV10 by a mean 0.02 eV (1% of their mean size) and at most 0.15 eV, in 122 cases. It didn't repeat the formation energies.", "On lattice sites, a larger slab moved those differences in rev-vdW-DF2 by a mean 0.11 eV (13% of their mean size) and at most 0.53 eV, in 18 cases, and the formation energies by a mean 0.09 eV (5% of their mean size) and at most 0.59 eV, in 20 cases.", "Between the atoms, a larger slab moved those differences in rev-vdW-DF2 by a mean 0.08 eV (4% of their mean size) and at most 0.37 eV, in 9 cases, and the formation energies by a mean 0.05 eV (4% of their mean size) and at most 0.20 eV, in 9 cases.", "With three times the starts, on the same potential, 1 of 119 states and 1 of 15 tops were new or over 0.05 eV lower."], "states": {"on the face": {"mean_formation_energy_eV": {"from": "H2O less H2, in the gas", "rev-vdW-DF2": 0.63, "RPBE": 0.97, "BEEF-vdW": 0.8, "r²SCAN+rVV10": 0.69, "range": "0.34 eV, 44% of their mean size", "signs": "agree"}, "in_rev-vdW-DF2": {"depth_Å": -1.67, "height_over_the_clean_face's_outermost_atoms_Å": 0.89, "nearest_neighbours_Å": {"Ir": [2.03, 2.03, 2.26]}, "nearest_other_guest_Å": 2.99, "bader_charge_e": -0.67, "largest_move_of_a_film_atom_Å": 0.21, "strain_energy_of_the_film_without_its_guests_on_the_structures_mesh_eV": 0.88, "wavenumbers_cm-1": "218 387 542", "it_and_its_neighbours_Å": "O 0.00 0.00 0.89; Ir -1.00 -0.91 -0.62; Ir 0.69 1.16 -0.62; Ir 1.65 -1.35 0.13; O -2.77 -1.38 0.37; O -4.17 1.67 1.50; O 0.80 2.99 0.37; O 1.13 -2.72 1.42; O 2.90 -0.56 1.41; O -2.47 3.75 1.51"}}, "shallow": {"energy_over_that_on_the_face_eV": {"rev-vdW-DF2": 1.8, "RPBE": 1.87, "BEEF-vdW": 1.71, "r²SCAN+rVV10": 1.74, "range": "0.16 eV, 9% of their mean size", "signs": "agree"}, "in_rev-vdW-DF2": {"depth_Å": 0.09, "height_over_the_clean_face's_outermost_atoms_Å": -0.49, "nearest_neighbours_Å": {"Ir": [2.0, 2.0, 2.01, 2.02], "O": [2.34]}, "nearest_other_guest_Å": 2.34, "bader_charge_e": -0.87, "largest_move_of_a_film_atom_Å": 0.63, "strain_energy_of_the_film_without_its_guests_on_the_structures_mesh_eV": 3.36, "wavenumbers_cm-1": "529 580 630", "it_and_its_neighbours_Å": "O 0.00 0.00 -0.49; Ir 0.46 -0.36 -2.40; Ir 1.66 0.68 0.40; Ir -0.37 -1.74 0.43; Ir -1.52 1.33 -0.63; O 0.95 -0.77 1.51; O 2.20 -3.55 0.36; O -3.13 0.63 0.42; O -3.05 -4.55 1.61; O -0.85 -3.19 1.55; O 2.91 1.48 1.55"}}, "deep": {"energy_over_that_on_the_face_eV": {"rev-vdW-DF2": 2.97, "RPBE": 2.96, "BEEF-vdW": 2.88, "r²SCAN+rVV10": 2.89, "range": "0.09 eV, 3% of their mean size", "signs": "agree"}, "in_rev-vdW-DF2": {"depth_Å": 2.44, "height_over_the_clean_face's_outermost_atoms_Å": -2.95, "nearest_neighbours_Å": {"Ir": [1.96, 1.96, 1.96, 1.97]}, "nearest_other_guest_Å": 4.31, "bader_charge_e": -0.84, "largest_move_of_a_film_atom_Å": 0.34, "strain_energy_of_the_film_without_its_guests_on_the_structures_mesh_eV": 3.19, "wavenumbers_cm-1": "624 626 631", "it_and_its_neighbours_Å": "O 0.00 0.00 -2.95; Ir 1.54 0.77 -2.00; Ir -0.44 -1.66 -2.00; Ir -1.52 1.24 -2.98; Ir 0.49 -0.40 -4.81; O -2.07 1.68 0.43; O -1.85 -3.81 1.60; O 3.11 -2.54 0.44; O 1.56 0.51 1.65; O 3.37 2.55 1.58; O -0.16 -1.65 1.61"}}}, "barriers": {"rates": "By transition-state theory for one atom, at kT/h over the highest in free energy of the top and the two states, with no tunnelling or count of equivalent paths. Only that atom vibrates, harmonically and as in rev-vdW-DF2, with modes under 50 cm⁻¹ raised to that. At a top it has the two modes across its own motion.", "°C": [200, 300, 400], "from the face to the shallow state": {"route": "PET-MAD's route has 7 saddles, of which DFT tried the highest 4. DFT tried the tops of 2 routes.", "inward": {"barrier_eV": {"rev-vdW-DF2": 1.88, "RPBE": 1.92, "BEEF-vdW": 1.75, "r²SCAN+rVV10": 1.85, "range": "0.17 eV, 9% of their mean size"}, "rev-vdW-DF2_zero_point_change_to_the_top_eV": 0.0, "rev-vdW-DF2_prefactor_at_300_°C_per_s": "4.1e+12", "log10_rate_constant_per_s": {"rev-vdW-DF2": [-7.4, -3.9, -1.4], "RPBE": [-7.9, -4.3, -1.8], "BEEF-vdW": [-6.1, -2.8, -0.5], "r²SCAN+rVV10": [-7.1, -3.6, -1.2], "range": [1.8, 1.5, 1.3]}}, "outward": {"no_single_barrier_or_rate": "In rev-vdW-DF2 on the structures' mesh, the route passes a minimum 0.25 eV under this state, at a depth of 0.0 Å, from which it has to climb 0.19 eV. That minimum would hold the atom, and the top's height wouldn't give the time that this way takes.", "top_over_this_state_eV": {"rev-vdW-DF2": 0.07, "RPBE": 0.05, "BEEF-vdW": 0.04, "r²SCAN+rVV10": 0.1, "range": "0.06 eV, of values near zero"}}, "top_in_rev-vdW-DF2": {"depth_Å": 0.02, "height_over_the_clean_face's_outermost_atoms_Å": -0.45, "nearest_neighbours_Å": {"Ir": [2.01, 2.02, 2.02, 2.03], "O": [2.35]}, "nearest_other_guest_Å": 2.35, "bader_charge_e": -0.87, "largest_move_of_a_film_atom_Å": 0.71, "strain_energy_of_the_film_without_its_guests_on_the_structures_mesh_eV": 3.51, "wavenumbers_cm-1": "537 594", "it_and_its_neighbours_Å": "O 0.00 0.00 -0.45; Ir 1.71 0.61 0.42; Ir 0.43 -0.35 -2.39; Ir -0.34 -1.79 0.42; Ir -1.52 1.34 -0.64; O 0.98 -0.85 1.51; O 2.35 -3.69 0.55; O -3.12 0.61 0.41; O 3.85 3.90 1.60; O -0.83 -3.24 1.52; O 2.97 1.43 1.55"}, "minima_on_its_two_sides_in_rev-vdW-DF2": {"outer": {"is": "with a further guest on another site", "depth_Å": 0.04, "eV_against_the_top_on_the_structures_mesh": -0.32}, "inner": {"is": "shallow", "depth_Å": 0.09, "eV_against_the_top_on_the_structures_mesh": -0.07}}}, "from the shallow state to the deep state": "Unknown, which doesn't show that it's high. The search with the potential found no route."}, "doubts": ["Some of these results are doubtful; see the notes after them."], "notes_on_the_results": {"doubts": ["The shallow state isn't the lowest that was found. A structure with a further guest on another site lies 0.25 eV lower, in rev-vdW-DF2 on the structures' mesh, and such structures weren't sought for themselves.", "The top before the shallow state is mainly a motion of other atoms than the one that goes in, so its prefactors are rough."]}, "run_times": ["rev-vdW-DF2 single points on a crystal at several volumes in VASP (1 atoms): 359 s on 16 vCPUs (AMD EPYC).", "RPBE single points on a crystal at several volumes in VASP (1 atoms): 35 s on 16 vCPUs (AMD EPYC).", "BEEF-vdW single points on a crystal at several volumes in VASP (1 atoms): 226 s on 16 vCPUs (Intel Xeon).", "r²SCAN+rVV10 single points on a crystal at several volumes in VASP (1 atoms): 80 s on 16 vCPUs (AMD EPYC).", "a search with the learned potential PET-MAD, 8 runs (56 to 63 atoms): 29 to 7,497 s each on 16 vCPUs (AMD EPYC, Intel Xeon).", "rev-vdW-DF2 relaxation of a slab in VASP, with the learned potential PET-MAD choosing the steps, 22 runs (56 to 63 atoms): 896 to 3,457 s each on 16 vCPUs (AMD EPYC, Intel Xeon).", "rev-vdW-DF2 single point on a slab in VASP, with Bader's charges by critic2, 9 runs (56 to 63 atoms): 588 to 884 s each on 16 vCPUs (AMD EPYC, Intel Xeon).", "RPBE, BEEF-vdW and r²SCAN+rVV10 single points on a slab in VASP, 5 runs (56 to 63 atoms): 2,615 to 4,333 s each on 16 vCPUs (AMD EPYC).", "rev-vdW-DF2 test for spin in VASP (56 atoms): 1,859 s on 16 vCPUs (AMD EPYC).", "rev-vdW-DF2 test for spin, force constants of a guest, and single point without it in VASP, 5 runs (63 atoms): 2,818 to 3,886 s each on 16 vCPUs (AMD EPYC, Intel Xeon).", "rev-vdW-DF2 search for a saddle in VASP, with the learned potential PET-MAD choosing the steps, 6 runs (63 atoms): 2,112 to 2,857 s each on 16 vCPUs (AMD EPYC, Intel Xeon).", "rev-vdW-DF2 relaxations from a saddle's two sides in VASP, with the learned potential PET-MAD choosing the steps (63 atoms): 3,820 s on 16 vCPUs (AMD EPYC).", "rev-vdW-DF2 relaxation of a molecule, and its single points in four functionals, in VASP, 2 runs (2 to 3 atoms): 132 to 209 s each on 16 vCPUs (AMD EPYC)."]}